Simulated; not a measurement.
{"material": "PtAl₂ on InP(110)", "family": "metallic compounds on III–V and II–VI semiconductors", "design": {"semiconductor": "InP", "face": "(110)", "contact": "PtAl2"}, "name": "PtAl₂ on InP(110)", "semiconductor": "InP", "semiconductor_face": "(110)", "contact": "PtAl2", "contact_structure": "relaxed from COD 9009032", "contact_space_group": "Fm-3m", "spin": "none, so any magnetic order is left out", "terminating_element": null, "segregated_element": null, "method": "Periodic cells of alternating semiconductor and contact, each with two interfaces and its own orientation of the contact, which takes the strain. The learned potential PET-MAD chose each cell's endings and arrangement. Our DFT code then relaxed all but the semiconductor's middle in r²SCAN (PAW, 480 eV). A barrier joins r²SCAN's Fermi level to the bulk's HSE06 band edges through the electrostatic potential in that middle, with spin–orbit coupling in the valence edge. It and the interface energy are means of the cell's two interfaces. The interface energy is against the bulk semiconductor and the strained contact, whose strain energy is the learned potential's, at the chemical potentials given, which are in the middle of any range that is left free, and against the pure element for any added atoms. That with no reservoir has each cell at the potentials that favour it least, of those that the two crystals allow. A relaxation has settled once its forces are under 0.12 eV/Å and the next step promises under 0.03 eV, or once they are under 0.35 eV/Å and two steps have gained under 0.03 eV.", "check_against_measurements": {"summary": "This method failed its comparison with measurements on such contacts. Against 47 published barriers of cleanly laid contacts on III–V crystals, nearly all pure metals and two on an antimony-covered face, it was 0.30 eV off (root mean square), and 0.19 eV too low on average. The difference between two contacts on one crystal was 0.22 eV off, which is worse than the 0.17 eV of predicting none, though the difference between two semiconductors under one metal did beat that. These compounds, the ordered alloys and interface energies are unchecked. So these values are this method's, and aren't known to be a real contact's.", "properties": {}}, "notes": ["every interface is clean and at 0 K; the search lets the outer 3 to 4 Å of each crystal mix, which for a reactive metal can take up most or all of the contact, as that may be only 11 Å thick", "the search is short and can miss the lowest arrangement, and the barriers have no image lowering or band bending", "the k-mesh is shifted to leave out the zone's centre, so states at a band's very edge aren't sampled; a negative barrier means that the Fermi level lies in the band, and its size is rough", "VASP supplied the band edges' small steps from the k-mesh to the true extrema, and the spin–orbit shift"], "electron_barrier_eV": 0.3, "hole_barrier_eV": 1.04, "hse06_band_gap_eV": 1.34, "interface_energy_J_per_m2": 0.76, "interface_energy_with_no_reservoir_J_per_m2": 0.76, "values_are": "means over the cells", "cells_without_a_result": 0, "barrier_standard_error_eV": 0.1, "barrier_standard_error_is": "from the 0.14 eV by which such a contact's cells usually scatter", "chemical_potentials_against_the_elements_eV": {"In": -0.38, "P": -0.38, "Pt": -1.45, "Al": -0.73}, "cells": [{"contact_face": "(110)", "contact_strains_percent": [-0.0, -0.0], "area_angstrom2": 49.3, "formula": "Al28In24P24Pt14", "electron_barrier_eV": 0.31, "hole_barrier_eV": 1.02, "interface_energy_J_per_m2": 0.56, "k_mesh": [4, 4, 1], "largest_force_eV_per_angstrom": 0.038, "relaxation_settled": true, "thickest_mixed_layer_angstrom": 0.0, "contact_atoms": 42, "contact_atoms_over_3.6_angstrom_from_the_semiconductors": 30, "structure_from_the_learned_potential": {"lattice_angstrom": [[4.174, 5.904, 0.0], [-4.174, 5.904, 0.0], [2.056, -2.942, 39.809]], "species": ["Al", "Al", "Pt", "Pt", "Al", "Al", "Pt", "Pt", "Al", "Al", "Al", "Al", "P", "P", "In", "In", "In", "In", "P", "P", "P", "P", "In", "In", "In", "In", "P", "P", "In", "In", "P", "P", "In", "In", "P", "P", "In", "In", "P", "P", "In", "In", "P", "P", "In", "In", "P", "P", "In", "In", "P", "P", "P", "P", "In", "In", "In", "In", "P", "P", "Al", "Al", "Al", "Al", "Pt", "Pt", "Al", "Al", "Pt", "Pt", "Al", "Al", "Al", "Al", "Al", "Al", "Pt", "Pt", "Al", "Al", "Al", "Al", "Pt", "Pt", "Al", "Al", "Al", "Al", "Pt", "Pt"], "cartesian_positions_angstrom": [[0.016, 11.577, -15.779], [0.016, 5.674, -15.779], [2.102, 7.128, -15.681], [-2.072, 7.128, -15.681], [0.015, 2.719, -15.664], [0.015, 8.623, -15.664], [0.017, 4.299, -13.689], [0.017, 10.202, -13.689], [2.105, 5.67, -13.666], [-2.07, 5.67, -13.666], [2.104, 8.712, -13.643], [-2.07, 8.712, -13.643], [-2.072, 7.451, -11.568], [2.103, 7.451, -11.568], [0.015, 5.874, -11.472], [0.015, 11.777, -11.472], [2.096, 8.879, -9.407], [2.096, 2.976, -9.408], [0.011, 4.446, -9.374], [0.011, 10.35, -9.373], [2.093, 7.385, -7.326], [-2.082, 7.386, -7.326], [0.004, 5.914, -7.283], [4.179, 5.914, -7.283], [-2.087, 8.855, -5.218], [-2.087, 2.952, -5.218], [0.0, 10.331, -5.218], [0.0, 4.428, -5.218], [-4.174, 5.904, -3.131], [0.0, 5.904, -3.131], [-2.087, 7.38, -3.131], [2.087, 7.38, -3.131], [-2.087, 8.855, -1.044], [-2.087, 2.952, -1.044], [0.0, 10.331, -1.044], [0.0, 4.428, -1.044], [-4.174, 5.904, 1.044], [0.0, 5.904, 1.044], [-2.087, 7.38, 1.044], [2.087, 7.38, 1.044], [-2.087, 8.855, 3.131], [-2.087, 2.952, 3.131], [0.0, 10.331, 3.131], [0.0, 4.428, 3.131], [-4.174, 5.904, 5.218], [0.0, 5.904, 5.218], [-2.087, 7.38, 5.218], [2.087, 7.38, 5.218], [2.08, 2.96, 7.285], [2.08, 8.864, 7.285], [-0.006, 4.432, 7.324], [-0.006, 10.335, 7.325], [-2.098, 7.391, 9.373], [2.076, 7.391, 9.373], [4.162, 5.921, 9.409], [-0.012, 5.92, 9.409], [2.073, 8.816, 11.472], [-2.102, 8.816, 11.472], [-0.013, 4.491, 11.571], [-0.013, 10.395, 11.57], [-0.013, 5.756, 13.641], [-0.013, 11.659, 13.641], [-0.014, 8.62, 13.668], [-0.014, 2.716, 13.668], [2.073, 7.245, 13.69], [-2.101, 7.244, 13.69], [2.072, 5.672, 15.665], [-2.102, 5.672, 15.665], [-0.015, 4.175, 15.685], [-0.015, 10.079, 15.685], [2.073, 8.627, 15.774], [-2.102, 8.627, 15.774], [-0.016, 11.529, 17.798], [-0.016, 5.626, 17.798], [-0.016, 2.695, 17.806], [-0.016, 8.598, 17.806], [-2.104, 7.105, 17.819], [2.07, 7.105, 17.819], [-2.103, 8.581, 19.903], [2.071, 8.581, 19.903], [2.07, 5.631, 19.906], [-2.104, 5.631, 19.906], [-0.018, 10.058, 19.906], [-0.018, 4.154, 19.906], [-0.016, 11.534, 22.008], [-0.016, 5.631, 22.008], [-0.017, 2.7, 22.005], [-0.017, 8.604, 22.005], [-2.105, 7.11, 21.993], [2.07, 7.11, 21.993]]}, "structure_relaxed_in_r2scan": {"lattice_angstrom": [[4.174, 5.904, 0.0], [-4.174, 5.904, 0.0], [2.055, -2.953, 39.78]], "species": ["Al", "Al", "Pt", "Pt", "Al", "Al", "Pt", "Pt", "Al", "Al", "Al", "Al", "P", "P", "In", "In", "In", "In", "P", "P", "P", "P", "In", "In", "In", "In", "P", "P", "In", "In", "P", "P", "In", "In", "P", "P", "In", "In", "P", "P", "In", "In", "P", "P", "In", "In", "P", "P", "In", "In", "P", "P", "P", "P", "In", "In", "In", "In", "P", "P", "Al", "Al", "Al", "Al", "Pt", "Pt", "Al", "Al", "Pt", "Pt", "Al", "Al", "Al", "Al", "Al", "Al", "Pt", "Pt", "Al", "Al", "Al", "Al", "Pt", "Pt", "Al", "Al", "Al", "Al", "Pt", "Pt"], "cartesian_positions_angstrom": [[0.015, 11.557, -15.761], [0.015, 5.654, -15.761], [2.102, 7.103, -15.68], [-2.072, 7.103, -15.68], [0.015, 2.698, -15.665], [0.015, 8.602, -15.665], [0.015, 4.262, -13.675], [0.015, 10.166, -13.675], [2.102, 5.611, -13.685], [-2.073, 5.611, -13.685], [2.102, 8.687, -13.655], [-2.073, 8.687, -13.655], [-2.074, 7.462, -11.563], [2.1, 7.462, -11.563], [0.013, 5.885, -11.49], [0.013, 11.789, -11.49], [2.096, 8.886, -9.416], [2.096, 2.982, -9.416], [0.009, 4.46, -9.382], [0.009, 10.364, -9.382], [2.092, 7.4, -7.32], [-2.082, 7.4, -7.32], [0.005, 5.919, -7.294], [4.18, 5.919, -7.294], [-2.087, 8.855, -5.218], [-2.087, 2.952, -5.218], [0.0, 10.331, -5.218], [0.0, 4.428, -5.218], [-4.174, 5.904, -3.131], [0.0, 5.904, -3.131], [-2.087, 7.38, -3.131], [2.087, 7.38, -3.131], [-2.087, 8.855, -1.044], [-2.087, 2.952, -1.044], [0.0, 10.331, -1.044], [0.0, 4.428, -1.044], [-4.174, 5.904, 1.044], [0.0, 5.904, 1.044], [-2.087, 7.38, 1.044], [2.087, 7.38, 1.044], [-2.087, 8.855, 3.131], [-2.087, 2.952, 3.131], [0.0, 10.331, 3.131], [0.0, 4.428, 3.131], [-4.174, 5.904, 5.218], [0.0, 5.904, 5.218], [-2.087, 7.38, 5.218], [2.087, 7.38, 5.218], [2.081, 2.965, 7.295], [2.082, 8.868, 7.295], [-0.006, 4.445, 7.319], [-0.006, 10.349, 7.319], [-2.096, 7.407, 9.382], [2.078, 7.407, 9.382], [4.165, 5.929, 9.417], [-0.009, 5.928, 9.417], [2.074, 8.83, 11.492], [-2.101, 8.83, 11.492], [-0.013, 4.503, 11.566], [-0.013, 10.407, 11.565], [-0.014, 5.731, 13.656], [-0.014, 11.634, 13.656], [-0.014, 8.558, 13.69], [-0.014, 2.654, 13.69], [2.073, 7.21, 13.679], [-2.102, 7.21, 13.679], [2.072, 5.648, 15.67], [-2.103, 5.648, 15.67], [-0.016, 4.148, 15.684], [-0.016, 10.052, 15.684], [2.072, 8.602, 15.766], [-2.103, 8.602, 15.766], [-0.016, 11.534, 17.768], [-0.016, 5.631, 17.768], [-0.016, 2.694, 17.811], [-0.016, 8.598, 17.811], [-2.104, 7.11, 17.802], [2.071, 7.11, 17.802], [-2.104, 8.584, 19.892], [2.07, 8.584, 19.892], [2.07, 5.628, 19.894], [-2.104, 5.628, 19.894], [-0.017, 10.077, 19.893], [-0.017, 4.173, 19.893], [-0.017, 11.537, 22.018], [-0.018, 5.633, 22.018], [-0.018, 2.696, 21.976], [-0.018, 8.599, 21.976], [-2.105, 7.111, 21.985], [2.07, 7.111, 21.985]]}}, {"contact_face": "(110)", "contact_strains_percent": [-0.0, -0.0], "area_angstrom2": 73.9, "formula": "Al42In42P42Pt21", "electron_barrier_eV": 0.29, "hole_barrier_eV": 1.05, "interface_energy_J_per_m2": 0.96, "k_mesh": [4, 4, 1], "largest_force_eV_per_angstrom": 0.048, "relaxation_settled": true, "thickest_mixed_layer_angstrom": 0.0, "contact_atoms": 63, "contact_atoms_over_3.6_angstrom_from_the_semiconductors": 45, "structure_from_the_learned_potential": {"lattice_angstrom": [[4.174, 5.904, 0.0], [-8.349, 5.904, 0.0], [-0.727, 4.876, 44.165]], "species": ["Pt", "Al", "Al", "Pt", "Al", "Pt", "Al", "Al", "Al", "Al", "Al", "Al", "Pt", "Al", "Al", "Pt", "Pt", "Al", "P", "P", "In", "P", "In", "In", "In", "In", "In", "P", "P", "P", "P", "P", "P", "In", "In", "In", "In", "P", "In", "P", "In", "P", "In", "In", "In", "P", "P", "P", "In", "In", "In", "P", "P", "P", "In", "In", "In", "P", "P", "P", "In", "In", "In", "P", "P", "P", "In", "In", "In", "P", "P", "P", "In", "In", "In", "P", "P", "P", "P", "In", "P", "In", "P", "In", "In", "In", "In", "P", "P", "P", "P", "P", "P", "In", "In", "In", "In", "In", "P", "In", "P", "P", "Al", "Pt", "Pt", "Al", "Al", "Pt", "Al", "Al", "Al", "Al", "Al", "Pt", "Al", "Al", "Pt", "Al", "Al", "Pt", "Al", "Al", "Al", "Al", "Al", "Al", "Pt", "Pt", "Pt", "Al", "Al", "Al", "Al", "Al", "Al", "Pt", "Pt", "Pt", "Al", "Al", "Al", "Al", "Al", "Al", "Pt", "Pt", "Pt"], "cartesian_positions_angstrom": [[-1.48, 2.594, -17.936], [-4.932, 7.993, -17.931], [0.62, 1.102, -17.927], [-4.244, 10.455, -17.876], [-0.752, 5.036, -17.888], [-2.879, 6.488, -17.821], [1.978, 6.009, -17.879], [-2.157, 8.991, -17.848], [-3.607, 4.05, -17.83], [-1.39, 7.018, -15.921], [1.318, 7.888, -15.932], [-0.063, 3.006, -15.903], [-6.306, 7.537, -15.899], [2.728, 4.122, -15.848], [-7.028, 5.144, -15.8], [0.585, 5.499, -15.774], [-0.799, 9.432, -15.739], [-4.262, 6.069, -15.703], [-3.862, 4.648, -13.777], [-4.173, 10.405, -13.729], [-2.252, 8.678, -13.624], [0.283, 4.521, -13.599], [-1.855, 3.021, -13.566], [-6.22, 8.568, -13.429], [4.125, 5.897, -11.546], [-4.175, 5.814, -11.504], [0.035, 5.975, -11.52], [-2.056, 1.559, -11.484], [-2.107, 7.375, -11.47], [-6.246, 7.267, -11.314], [-4.18, 10.332, -9.436], [0.023, 4.476, -9.418], [-4.154, 4.392, -9.39], [-2.094, 8.859, -9.384], [-2.039, 2.968, -9.364], [2.082, 2.97, -9.328], [-4.174, 11.793, -7.312], [-2.088, 7.377, -7.31], [-4.17, 5.897, -7.305], [2.103, 7.377, -7.303], [0.007, 5.914, -7.296], [-6.262, 7.363, -7.288], [-2.087, 8.855, -5.218], [-6.262, 8.855, -5.218], [-2.087, 2.952, -5.218], [-4.174, 4.428, -5.218], [-4.174, 10.331, -5.218], [0.0, 4.428, -5.218], [-4.174, 5.904, -3.131], [-4.174, 11.807, -3.131], [0.0, 5.904, -3.131], [-2.087, 7.38, -3.131], [-6.262, 7.38, -3.131], [2.087, 7.38, -3.131], [-2.087, 8.855, -1.044], [-6.262, 8.855, -1.044], [-2.087, 2.952, -1.044], [-4.174, 4.428, -1.044], [-4.174, 10.331, -1.044], [0.0, 4.428, -1.044], [-4.174, 5.904, 1.044], [-8.349, 5.904, 1.044], [0.0, 5.904, 1.044], [-2.087, 7.38, 1.044], [-6.262, 7.38, 1.044], [2.087, 7.38, 1.044], [-2.087, 8.855, 3.131], [-6.262, 8.855, 3.131], [-2.087, 2.952, 3.131], [-4.174, 4.428, 3.131], [-4.174, 10.331, 3.131], [0.0, 4.428, 3.131], [-4.174, 5.904, 5.218], [-8.349, 5.904, 5.218], [0.0, 5.904, 5.218], [-2.087, 7.38, 5.218], [-6.262, 7.38, 5.218], [2.087, 7.38, 5.218], [-4.186, 4.406, 7.284], [-6.267, 8.863, 7.297], [-4.17, 10.326, 7.301], [-2.094, 2.941, 7.308], [-0.012, 4.422, 7.309], [-2.099, 8.838, 7.315], [-4.204, 5.913, 9.326], [-8.32, 5.912, 9.364], [-0.026, 5.904, 9.383], [2.089, 7.34, 9.394], [-6.26, 7.422, 9.417], [-2.117, 7.371, 9.437], [-4.193, 4.304, 11.309], [-0.048, 4.414, 11.468], [-4.176, 10.403, 11.482], [2.092, 3.011, 11.522], [-2.119, 2.858, 11.509], [-2.17, 8.838, 11.548], [-4.169, 5.596, 13.428], [-8.148, 5.956, 13.566], [-6.013, 7.455, 13.594], [-0.164, 5.742, 13.604], [-2.12, 7.434, 13.728], [-1.811, 1.674, 13.774], [-2.219, 3.08, 15.715], [1.252, 6.448, 15.747], [-5.711, 8.42, 15.777], [-0.801, 8.064, 15.8], [-3.568, 7.045, 15.849], [-4.258, 4.558, 15.894], [-6.367, 5.928, 15.904], [3.378, 4.908, 15.93], [0.669, 4.035, 15.927], [2.624, 6.967, 17.834], [-0.103, 6.007, 17.852], [-0.822, 3.502, 17.824], [-4.322, 8.929, 17.881], [1.303, 2.046, 17.891], [-2.191, 7.47, 17.877], [-1.503, 9.924, 17.921], [-2.878, 5.005, 17.923], [-3.602, 11.413, 17.948], [-0.807, 7.948, 19.979], [-6.37, 5.988, 20.02], [0.557, 4.013, 19.94], [-3.589, 6.984, 19.98], [3.365, 5.004, 20.006], [-2.182, 3.024, 19.964], [-5.683, 8.452, 20.009], [1.279, 6.473, 19.976], [-4.277, 4.508, 20.01], [-4.294, 8.934, 22.099], [2.672, 6.971, 22.067], [-2.885, 4.999, 22.083], [1.285, 2.048, 22.096], [-0.107, 5.981, 22.063], [-1.506, 9.922, 22.089], [-0.8, 3.523, 22.067], [-2.199, 7.46, 22.077], [-3.591, 11.394, 22.111], [0.58, 4.008, 24.176], [-0.798, 7.95, 24.154], [-6.399, 5.977, 24.229], [-2.187, 3.043, 24.173], [-3.597, 6.97, 24.17], [3.38, 4.983, 24.204], [-4.286, 4.51, 24.165], [-5.684, 8.435, 24.198], [1.291, 6.471, 24.15]]}, "structure_relaxed_in_r2scan": {"lattice_angstrom": [[4.174, 5.904, 0.0], [-8.349, 5.904, 0.0], [-0.734, 4.86, 44.119]], "species": ["Pt", "Al", "Al", "Pt", "Al", "Pt", "Al", "Al", "Al", "Al", "Al", "Al", "Pt", "Al", "Al", "Pt", "Pt", "Al", "P", "P", "In", "P", "In", "In", "In", "In", "In", "P", "P", "P", "P", "P", "P", "In", "In", "In", "In", "P", "In", "P", "In", "P", "In", "In", "In", "P", "P", "P", "In", "In", "In", "P", "P", "P", "In", "In", "In", "P", "P", "P", "In", "In", "In", "P", "P", "P", "In", "In", "In", "P", "P", "P", "In", "In", "In", "P", "P", "P", "P", "In", "P", "In", "P", "In", "In", "In", "In", "P", "P", "P", "P", "P", "P", "In", "In", "In", "In", "In", "P", "In", "P", "P", "Al", "Pt", "Pt", "Al", "Al", "Pt", "Al", "Al", "Al", "Al", "Al", "Pt", "Al", "Al", "Pt", "Al", "Al", "Pt", "Al", "Al", "Al", "Al", "Al", "Al", "Pt", "Pt", "Pt", "Al", "Al", "Al", "Al", "Al", "Al", "Pt", "Pt", "Pt", "Al", "Al", "Al", "Al", "Al", "Al", "Pt", "Pt", "Pt"], "cartesian_positions_angstrom": [[-1.47, 2.61, -17.924], [-4.916, 7.979, -17.922], [0.616, 1.093, -17.921], [-4.237, 10.441, -17.877], [-0.752, 5.055, -17.881], [-2.866, 6.479, -17.829], [1.998, 6.012, -17.877], [-2.155, 8.974, -17.855], [-3.604, 4.051, -17.828], [-1.418, 7.015, -15.895], [1.306, 7.905, -15.952], [-0.033, 3.024, -15.915], [-6.314, 7.529, -15.906], [2.711, 4.107, -15.882], [-7.02, 5.128, -15.829], [0.59, 5.512, -15.772], [-0.804, 9.42, -15.747], [-4.285, 6.033, -15.755], [-3.865, 4.658, -13.788], [-4.183, 10.414, -13.759], [-2.26, 8.666, -13.624], [0.268, 4.504, -13.596], [-1.876, 3.011, -13.563], [-6.23, 8.575, -13.443], [4.125, 5.892, -11.567], [-4.179, 5.816, -11.516], [0.018, 5.974, -11.526], [-2.064, 1.544, -11.477], [-2.116, 7.375, -11.45], [-6.251, 7.27, -11.324], [-4.187, 10.339, -9.437], [0.017, 4.471, -9.422], [-4.156, 4.396, -9.394], [-2.099, 8.867, -9.381], [-2.045, 2.961, -9.368], [2.08, 2.967, -9.342], [-4.174, 11.794, -7.323], [-2.087, 7.381, -7.304], [-4.17, 5.897, -7.317], [2.101, 7.379, -7.295], [0.007, 5.909, -7.31], [-6.261, 7.37, -7.285], [-2.087, 8.855, -5.218], [-6.262, 8.855, -5.218], [-2.087, 2.952, -5.218], [-4.174, 4.428, -5.218], [-4.174, 10.331, -5.218], [0.0, 4.428, -5.218], [-4.174, 5.904, -3.131], [-4.174, 11.807, -3.131], [0.0, 5.904, -3.131], [-2.087, 7.38, -3.131], [-6.262, 7.38, -3.131], [2.087, 7.38, -3.131], [-2.087, 8.855, -1.044], [-6.262, 8.855, -1.044], [-2.087, 2.952, -1.044], [-4.174, 4.428, -1.044], [-4.174, 10.331, -1.044], [0.0, 4.428, -1.044], [-4.174, 5.904, 1.044], [-8.349, 5.904, 1.044], [0.0, 5.904, 1.044], [-2.087, 7.38, 1.044], [-6.262, 7.38, 1.044], [2.087, 7.38, 1.044], [-2.087, 8.855, 3.131], [-6.262, 8.855, 3.131], [-2.087, 2.952, 3.131], [-4.174, 4.428, 3.131], [-4.174, 10.331, 3.131], [0.0, 4.428, 3.131], [-4.174, 5.904, 5.218], [-8.349, 5.904, 5.218], [0.0, 5.904, 5.218], [-2.087, 7.38, 5.218], [-6.262, 7.38, 5.218], [2.087, 7.38, 5.218], [-4.184, 4.414, 7.284], [-6.264, 8.858, 7.312], [-4.17, 10.329, 7.296], [-2.092, 2.942, 7.319], [-0.009, 4.427, 7.303], [-2.097, 8.839, 7.326], [-4.196, 5.912, 9.344], [-8.321, 5.906, 9.374], [-0.026, 5.91, 9.381], [2.091, 7.342, 9.394], [-6.259, 7.416, 9.422], [-2.115, 7.382, 9.44], [-4.187, 4.31, 11.326], [-0.045, 4.41, 11.446], [-4.172, 10.397, 11.488], [2.089, 3.01, 11.529], [-2.114, 2.86, 11.516], [-2.161, 8.835, 11.574], [-4.16, 5.613, 13.446], [-8.162, 5.959, 13.579], [-6.008, 7.448, 13.603], [-0.169, 5.714, 13.61], [-2.112, 7.444, 13.76], [-1.814, 1.693, 13.782], [-2.235, 3.054, 15.763], [1.254, 6.446, 15.757], [-5.709, 8.435, 15.786], [-0.8, 8.056, 15.833], [-3.592, 7.034, 15.888], [-4.267, 4.552, 15.908], [-6.34, 5.947, 15.926], [3.366, 4.926, 15.965], [0.638, 4.037, 15.9], [2.629, 6.973, 17.844], [-0.103, 5.994, 17.856], [-0.815, 3.502, 17.831], [-4.306, 8.936, 17.894], [1.299, 2.068, 17.892], [-2.187, 7.458, 17.884], [-1.513, 9.918, 17.927], [-2.856, 4.994, 17.918], [-3.59, 11.432, 17.948], [-0.799, 7.946, 19.987], [-6.359, 5.995, 20.022], [0.566, 4.026, 19.931], [-3.599, 6.989, 19.984], [3.347, 5.002, 19.982], [-2.187, 3.029, 19.955], [-5.681, 8.452, 19.997], [1.28, 6.485, 19.971], [-4.281, 4.513, 19.996], [-4.279, 8.935, 22.088], [2.685, 6.976, 22.058], [-2.872, 4.999, 22.06], [1.263, 2.046, 22.071], [-0.123, 5.981, 22.049], [-1.526, 9.923, 22.069], [-0.803, 3.531, 22.033], [-2.206, 7.462, 22.077], [-3.601, 11.391, 22.087], [0.586, 4.0, 24.139], [-0.78, 7.94, 24.129], [-6.394, 5.97, 24.197], [-2.198, 3.037, 24.133], [-3.616, 6.954, 24.159], [3.371, 4.973, 24.173], [-4.289, 4.498, 24.137], [-5.687, 8.43, 24.159], [1.289, 6.462, 24.128]]}}], "run_times": ["structure search with the learned potential PET-MAD, 3 runs (90 to 147 atoms): 514 to 973 s each on 16 vCPUs (AMD EPYC).", "r²SCAN relaxation in our DFT code, 2 runs (90 to 147 atoms): 48 to 94 s each on 16 vCPUs (AMD EPYC).", "r²SCAN single point in our DFT code (90 atoms): 180 s on 16 vCPUs (AMD EPYC).", "r²SCAN single point in our DFT code (147 atoms): 154 s on 16 vCPUs (AMD EPYC)."]}